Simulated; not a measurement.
{"formula": "AgInO2", "space_group": "R-3m", "property": "an insulator's gap by GW with its levels iterated, and r²SCAN's screening held", "method": {"name": "evGW₀, starting from the crystal as relaxed in r²SCAN", "program": "VASP 6.6.1; our DFT code", "as_run": ["evGW₀, by VASP on top of our DFT code's G₀W₀, on the structure that r²SCAN relaxed in our DFT code, without spin–orbit coupling or phonons. The levels in G are iterated, while the orbitals and the screening stay r²SCAN's."], "by_quantity": ["band gap, least direct gap: evGW₀"], "in_general": "The quasiparticle levels are put back into the Green's function until they reproduce themselves, while the orbitals and the screening stay r²SCAN's. That suits s and p semiconductors, and fails where r²SCAN's bands are poor. Spin–orbit coupling and phonons are left out. On nine simple solids it missed measured gaps, with phonons' effect removed, by 0.1 eV on average and 0.4 at worst. Those tests extrapolated the basis, where this calculation takes our DFT code's correction for it, and their errors needn't hold where compact d or f levels form a band edge. Our DFT code calculates the first step and VASP the further cycles. Our own scripts extrapolate the first step in k-points, apply our DFT code's correction for the incomplete basis, add the cycles' change, and interpolate onto denser bands."}, "notes": ["evGW₀, by VASP on top of our DFT code's G₀W₀, on the structure that r²SCAN relaxed in our DFT code, without spin–orbit coupling or phonons. The levels in G are iterated, while the orbitals and the screening stay r²SCAN's."], "caution": "Some of these results are doubtful; see the notes after them.", "values": {"band_gap_by_evGW₀_in_eV": 2.21, "least_direct_gap_by_evGW₀_in_eV": 2.94}, "structure": {"cell": {"a": 3.284, "c": 18.951}, "sites": [["Ag", "3a", 0, 0, 0], ["In", "3b", 0, 0, 0.5], ["O", "6c", 0, 0, 0.11]], "relaxed_in": "r²SCAN", "starting_structure": "a measured one from the Crystallography Open Database"}, "notes_on_the_results": {"notes": ["Band gap by evGW₀: 2.21 eV, indirect, from a point near k = (0.21, 0.4, 1) to Γ. The least direct gap is 2.94 eV, at Γ. Here k is in the reciprocal axes of the conventional cell.", "Between the two edge states r²SCAN gives a gap of 0.73 eV, one step of GW from it gives 1.99 and evGW₀ gives 2.21.", "One step keeps only the share Z of the correction, 0.76 at the top and 0.81 at the bottom.", "Convergence: the first step is our DFT code's, extrapolated in its k-mesh, and with that program's own correction for its incomplete basis, which VASP's cycles lack. What the cycles add to it is VASP's, on 32 k-points with the screening cut off at 100 eV. The numerical error is about ±0.28 eV, its largest part from the first step. That error's share from the basis isn't measured for this crystal, but is taken as 40% of G₀W₀'s correction for it, and at least 0.25 eV, with more for the cycles.", "The compact d levels of Ag converge very slowly with the basis in GW, so where they form a band edge, the gap rests on our DFT code's correction for that basis, and may be off by a few tenths of an eV. Spin–orbit coupling changes r²SCAN's gap by under 0.02 eV, which isn't included."], "on_the_method": {"caveats": ["The compact d levels of Ag converge very slowly with the basis in GW, so where they form a band edge, the gap rests on our DFT code's correction for that basis, and may be off by a few tenths of an eV.", "The numerical error is about ±0.28 eV, its largest part from the first step. That error's share from the basis isn't measured for this crystal, but is taken as 40% of G₀W₀'s correction for it, and at least 0.25 eV, with more for the cycles."], "uncertainty_of_the_calculation": {"band gap": "0.28 eV"}}}, "run_times": {"this_calculation": ["Our DFT code, G₀W₀@r²SCAN quasiparticle energies with their ground state (4 atoms, 196 k-points, 156 bands, 100 eV screening cutoff): 9 s on 4 vCPUs (AMD EPYC).", "Our DFT code, G₀W₀@r²SCAN quasiparticle energies with their ground state (4 atoms, 400 k-points, 156 bands, 100 eV screening cutoff): 18 s on 16 vCPUs (AMD EPYC).", "Our DFT code, G₀W₀@r²SCAN quasiparticle energies without the basis correction, with their ground state (4 atoms, 400 k-points, 156 bands, 100 eV screening cutoff): 47 s on 4 vCPUs (Intel Xeon).", "Our DFT code, G₀W₀@r²SCAN quasiparticle energies with the basis correction, with their ground state (4 atoms, 400 k-points, 113 bands, 100 eV screening cutoff): 2.2 min on 4 vCPUs (Intel Xeon).", "Our DFT code, r²SCAN single point with band energies, 2 runs (4 atoms, 400 k-points): 4 s (bands at 69 k-points) and 4 s (bands at 2 k-points) on 4 vCPUs (AMD EPYC).", "Our DFT code, r²SCAN+SOC single point with band energies (4 atoms, 256 k-points, with a search for the band edges over many further k-points): 6 s on 4 vCPUs (AMD EPYC)."]}}